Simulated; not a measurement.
{"formula": "Ta3WMo4", "space_group": "P4/mmm", "property": "plasma frequency and Fermi velocity", "method": {"name": "r²SCAN", "program": "The DFT code and BoltzTraP2 26.3.1", "known_error": "In our tests on 28 metals, its plasma frequencies missed the measured ones by 13% in the median and were mostly too high, most of all in the magnets Fe and FeSn, at 1.7 and 2.6 times the measured."}, "notes": ["BoltzTraP2 interpolated the bands from 960 irreducible k-points. The sums over the Fermi surface are at 300 K, without spin–orbit coupling. The plasma frequency is Drude's, unscreened. All electrons are taken to have one mean free path λ, which isn't calculated. Correlations that make electrons heavier are left out."], "values": {"plasma_frequency_eV": 7.09, "rms_fermi_velocity_1e5_m_per_s": 8.27, "resistivity_times_mean_free_path_1e-16_ohm_m2": 8.58, "lowest_plasma_frequency_eV": 6.3, "highest_plasma_frequency_eV": 7.46, "resistivity_times_mean_free_path_along_best_axis_1e-16_ohm_m2": 7.78, "resistivity_times_mean_free_path_along_worst_axis_1e-16_ohm_m2": 10.8}, "structure": {"cell": {"a": 3.2, "c": 12.82}, "sites": [["Ta", "1a", 0, 0, 0], ["Ta", "2g", 0, 0, 0.2512], ["W", "1b", 0, 0, 0.5], ["Mo", "2h", 0.5, 0.5, 0.1265], ["Mo", "2h", 0.5, 0.5, 0.379]], "relaxed_in": "r²SCAN", "starting_structure": "a calculated one from the Alexandria database"}, "ground_state": {"method": "r²SCAN", "program": "dft", "energy_above_hull_meV_per_atom": 14, "magnetic_order": "none"}, "notes_on_the_results": {"notes": ["The plasma frequency is 7.46 eV in the ab plane and 6.30 along c, with a root mean square of 7.09. On their own k-mesh, these sums have 0.46 states per eV and atom at the Fermi level.", "The resistivity times λ is 7.78 × 10⁻¹⁶ Ω m² in the ab plane and 10.8 along c, with a harmonic mean of 8.58."]}, "run_times": {"this_property": ["r²SCAN single point with band energies, 2 runs (8 atoms, 324 k-points): 10 s (bands at 72 k-points) and 11 s (bands at 162 k-points) on 4 vCPUs (AMD EPYC).", "r²SCAN single point with band energies, 5 runs (8 atoms, 324 k-points): from 9 s (bands at 320 k-points) to 15 s (bands at 960 k-points) on 16 vCPUs (AMD EPYC), summing to 60 s.", "BoltzTraP2, band interpolation and Boltzmann transport, 4 runs (8 atoms): from 10 s (8 bands, 72 irreducible k-points) to 15 s (9 bands, 960 irreducible k-points) on 4 vCPUs (Intel Xeon), summing to 47 s.", "Together these used 21 vCPU-minutes."]}}